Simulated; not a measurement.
{"formula": "WPt3Zn2", "space_group": "P4/mmm", "property": "optical response and colour of a metal", "method": {"name": "r²SCAN", "program": "dft", "known_error": "In our tests on 21 metals, its reflectance near 633 nm missed the measured one by 4 percentage points in the median, but by 19 to 28 in copper, TiN and AuAl₂, and in an earlier test by 38 in VN."}, "notes": ["The spectrum is that of independent particles, without local fields or spin–orbit coupling. The free electrons' damping isn't calculated, but taken as 0.1 eV. The transitions between bands are smeared by 0.1 eV, and their lifetimes, which would smooth peaks and dips, are left out.", "A reflectance is a flat surface's at normal incidence, and the colour is that of its mirror reflection in daylight. They and ε are means over polarisations. The film is free-standing and has that mean ε, and the sunlight is AM1.5G. The sphere is far smaller than the wavelength, and a value for a range is a mean over photon energy.", "The lowest plasmon is taken as the first energy at which ε₁ rises through zero with an ε₂ under 2, or under 5 if that zero is sharp. The strongest peak of energy loss can lie far higher. Over 8 eV ε₁ often grazes zero, so the plasmon can be many eV wide, and another zero could have counted. Its energy hasn't been tested against measurement."], "structure": {"cell": {"a": 2.789, "c": 11.241}, "sites": [["W", "1a", 0, 0, 0], ["Pt", "1d", 0.5, 0.5, 0.5], ["Pt", "2h", 0.5, 0.5, 0.1717], ["Zn", "2g", 0, 0, 0.34]], "relaxed_in": "r²SCAN", "starting_structure": "a calculated one from the Alexandria database"}, "values": {"unscreened_plasma_energy_of_free_electrons_eV": 5.98, "least_unscreened_plasma_energy_over_polarisations_eV": 5.74, "polarisation_of_plasmon_and_onset": "none, as they are those of the mean ε", "lowest_plasmon_eV": 19.81, "interband_onset_eV": null, "reflectance_percent": {"450 nm": 59, "550 nm": 59, "633 nm": 59, "650 nm": 60}, "permittivity_at_633_nm": {"ε1": -2.3, "ε2": 23}, "interband_ε2": {"0.5 eV": 44, "0.75 eV": 35, "1 eV": 32, "1.25 eV": 30, "1.5 eV": 32, "2 eV": 23, "3 eV": 14, "5 eV": 8.5}, "plasmonic_quality_−ε1/ε2_at_633_nm": 0.1, "colour_CIELAB": {"L*": 81, "a*": -1, "b*": 0, "C*": 1}, "sunlight_absorbed_by_an_opaque_piece_percent": 37, "daylight_through_a_10_nm_film_percent": 18, "width_of_hyperbolic_range_eV": 0.0, "absorption_of_a_small_sphere_in_water_um2_per_um3": {"400 to 700 nm": 14, "700 to 1350 nm": 4.5}, "mean_interband_ε2_from_800_to_2500_nm": 34}, "ground_state": {"method": "r²SCAN", "program": "dft", "energy_above_hull_meV_per_atom": 26, "magnetic_order": "none"}, "notes_on_the_results": {"notes": ["The free electrons' plasma energy is 5.98 eV (6.1 across c and 5.7 along c). The mean ε₁ first rises through zero at 4.95 eV, but with an ε₂ of 8.5 that is too damped to count as a plasmon. The lowest zero that is sharp, or has little loss, is the plasmon at 19.81 eV.", "The mean ε₂ of the transitions between bands is already over 1 at 0.3 eV, the lowest energy that is looked at, so no onset is given. A clear window, in which it stays under 1 just above the plasmon, is looked for only where the plasmon lies under 5 eV.", "At 633 nm, by axis, ε is 1.7 + 25i across c and −10 + 20i along c. Depending on the polarisation, it reflects 56% across c and 65% along c, a contrast of 9 points.", "The absorption of a small sphere of it in water has no strong, clear peak between 0.5 and 5 eV, but rises to 52 μm² per μm³ by 5 eV. The sphere's plasmon needs ε₁ near −3.5 and a small ε₂.", "From 3.27 eV to 4.37 eV, ε₁ is negative for one polarisation and positive for another, and that is the widest of several such stretches. But to count as hyperbolic it has to be larger in size than ε₂ in both, and no such range is 0.05 eV wide. Within that stretch it comes nearest at 3.39 eV, where ε is −2.3 + 15i across c and 1.5 + 9.3i along c."]}, "run_times": {"this_property": ["r²SCAN single point with independent-particle optics (6 atoms, 676 k-points, 338-point k-mesh for the optics, 96 bands, k·p interpolation between the k-points): 69 s on 4 vCPUs (AMD EPYC)."]}}